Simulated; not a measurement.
{"fragment": "SiH4", "formula": "SiH4", "covered_by": "Ni*, 9 in the cell, or 7.8 a nm²", "face": "NiSi(111)", "about": "Part of a network of reactions for the thermal atomic layer deposition of NiSi on itself. The slab was cut from the crystal at rev-vdW-DF2's lattice (a = 5.156, b = 3.364, c = 5.600 Å), and is 8.2 Å thick, with its lowest 57% of atoms held and Ni and Si outermost. In rev-vdW-DF2 it had the lowest surface energy, by only 1 to 3%, of 39 endings of 9 low-index faces that aren't polar, each in its smallest cell, at chemical potentials midway between those of the film's equilibria with its two neighbouring solids. In rev-vdW-DF2's tests of this slab with Cl, CO and an adatom, a finer k-mesh than the energies' moved an energy of adsorption by up to 0.01 eV (0.8%), a wider cell (where the site was the same) by 0.009 eV (0.7%), and more held layers by 0.03 eV (2.3%), where the percentages are of those energies' mean size.", "method": "Plane-wave PAW DFT in our DFT code. rev-vdW-DF2 made the structures and vibrations, from starts that learned potentials proposed, and r²SCAN+rVV10, optB88-vdW and RPBE are single points on those structures. optB88-vdW is close kin to rev-vdW-DF2, so their agreement shows little. RPBE has no dispersion, so it binds large fragments too weakly, to the slab and to each other. A star marks what is adsorbed. Energies are electronic, with no zero-point energy unless they say so. PET-MAD ran with D3 dispersion. The slab is Ni42Si48, with its lowest 51 atoms held, in a cell of 1.16 nm² by 25 Å, with a dipole correction. Its k-mesh is 2×2 shifted for structures and 3×3 shifted for energies, which are extrapolated from a Gaussian smearing of 0.2 eV. Each energy had a search for lower electronic states. rev-vdW-DF2's also tested for a magnet, and the other methods have spin only where it found one. But r²SCAN+rVV10, which favours magnets, was tried with spin on this layer in any case. In a bond or a structure the slab's atoms are marked (s) and the layer's (l), and z is from the slab's highest atom under the layer alone. Atoms count as bonded within 1.22 times the sum of their covalent radii plus 0.1 Å, and hollows of different stacking aren't told apart. The layer serves as the surface. Its atoms stay near their places in the lowest arrangement found in which all touch the slab, and none of the slab's moves by over about 1.8 Å. Each energy is taken against that layer alone. Whatever the equation names is added to the whole layer. Whether such a layer would form, or last at a process's temperature, isn't tested here.", "the_layer_alone_in_rev-vdW-DF2": {"copies_by_their_bonds": {"Ni to 1 Ni and 3 Si": 6, "Ni to 2 Ni and 3 Si": 3}, "contacts_of_bonding_length_between_copies": {"Ni–Ni": 9}}, "known_errors": ["Against 9 binding energies of H, O and small molecules on Ru, Rh and Ir, derived from measurements, the mean absolute error was 0.33 eV (29% of the mean size) in rev-vdW-DF2, 0.49 (43%) in r²SCAN+rVV10, 0.33 (29%) in optB88-vdW and 0.29 (25%) in RPBE. In rev-vdW-DF2, all of them were too strong. RPBE's error is mostly that of NH₃ and two alkanes, which it binds too weakly or not at all. In rev-vdW-DF2, 7 differences between them of over 0.2 eV (0.61 on average) were 25% off, and 100% had the right sign. So rev-vdW-DF2 missed our pass mark (0.2 eV and 25%, with differences under 50% off and 85% right in sign). Trends between faces are barely tested. No measured case had a halogen, a precursor or a large ligand, or was on Mo or a compound.", "That check is of clean faces. Among spectators only two values were checked, water's binding among O on Ru and CO's barrier to burning among O on Rh (with 0.44 of a layer, against the measured 0.5), and the mean absolute error was 0.18 eV (20% of the mean size) in rev-vdW-DF2, 0.33 (37%) in r²SCAN+rVV10, 0.18 (21%) in optB88-vdW and 0.27 (30%) in RPBE. These are too few for a pass.", "A lower arrangement may exist. A fragment that is no step's reactant has seldom had such a start.", "Of 161 random states and tops on covered faces, a search twice as long from another seed found one lower by over 0.1 eV for 29 (18%), by 1.12 eV at most, and only a higher one for 25. It found one for 1 of the 2 that had none.", "In 14 random cases with no spin in the narrower cells, VASP's r²SCAN+rVV10 gave the saddles' heights over their two ends within 0.008 eV of this program's on average (1.0% of their mean size), and 0.04 eV at worst."], "search": "The learned potential PET-MAD relaxed 32 starts. The starts brought the free molecule down onto the layer, so a lower form may lie behind a barrier. Another learned potential relaxed the lowest again, with more starts. DFT relaxed 3 of the proposed structures.", "outcome": "No minimum was found in which it and the layer both stay whole. In rev-vdW-DF2 the lowest of the starts that broke gave SiH3* + H*.", "run_times": ["a search for a fragment's layers with the learned potential PET-MAD (117 atoms): 2,787 s on 16 vCPUs (AMD EPYC).", "anneals by molecular dynamics, and relaxations with a learned potential, and not DFT (99 atoms): 106 s on one shared H100.", "relaxations with a learned potential, and not DFT, 2 runs (99 to 104 atoms): 1 to 18 s each on one shared H100.", "rev-vdW-DF2 relaxation of a slab in our DFT code, 7 runs (99 to 104 atoms): 80 to 479 s each on 16 vCPUs (AMD EPYC, Intel Xeon).", "rev-vdW-DF2 single point on a slab in our DFT code, with a search for lower electronic states, 2 runs (99 atoms): 52 to 388 s each on 16 vCPUs (AMD EPYC, Intel Xeon).", "a search for a fragment's poses with the learned potential PET-MAD (104 atoms): 339 s on 16 vCPUs (Intel Xeon).", "r²SCAN+rVV10 single point on a slab in our DFT code, with a search for lower electronic states, 2 runs (99 atoms): 136 to 349 s each on 16 vCPUs (AMD EPYC).", "optB88-vdW single point on a slab in our DFT code, with a search for lower electronic states (99 atoms): 61 s on 16 vCPUs (AMD EPYC).", "RPBE single point on a slab in our DFT code, with a search for lower electronic states (99 atoms): 71 s on 16 vCPUs (AMD EPYC)."]}